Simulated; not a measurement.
{"fragment": "H2", "formula": "H2", "covered_by": "F*, 16 in the cell, or 14.9 a nm²", "face": "RuAl(100)", "about": "Part of a network of reactions for the thermal atomic layer deposition of RuAl on itself. The slab was cut from the crystal at rev-vdW-DF2's lattice (a = 2.993 Å), and is 8.8 Å thick, with its lowest 57% of atoms held and Al outermost. In rev-vdW-DF2 it had the lowest surface energy of 8 endings of 5 low-index faces that aren't polar, each in its smallest cell, at chemical potentials midway between those of the film's equilibria with its two neighbouring solids. In rev-vdW-DF2's tests of this slab with Cl, CO and an adatom, a finer k-mesh than the energies' moved an energy of adsorption by up to 0.02 eV (0.9%), a wider cell (where the site was the same) by 0.02 eV (0.9%), and more held layers by 0.02 eV (1.2%), where the percentages are of those energies' mean size.", "method": "Plane-wave PAW DFT in our DFT code. rev-vdW-DF2 made the structures and vibrations, from starts that learned potentials proposed, and r²SCAN+rVV10, optB88-vdW and RPBE are single points on those structures. optB88-vdW is close kin to rev-vdW-DF2, so their agreement shows little. RPBE has no dispersion, so it binds large fragments too weakly, to the slab and to each other. A star marks what is adsorbed. Energies are electronic, with no zero-point energy unless they say so. PET-MAD ran with D3 dispersion. The slab is Al48Ru36, with its lowest 48 atoms held, in a cell of 1.07 nm² by 27.5 Å, with a dipole correction. Its k-mesh is 2×2 shifted for structures and 3×3 for energies, which are extrapolated from a Gaussian smearing of 0.2 eV. Each energy had a search for lower electronic states. rev-vdW-DF2's also tested for a magnet, and the other methods have spin only where it found one. In a bond or a structure the slab's atoms are marked (s) and the layer's (l), and z is from the slab's highest atom under the layer alone. Atoms count as bonded within 1.22 times the sum of their covalent radii plus 0.1 Å, and hollows of different stacking aren't told apart. Wavenumbers are with the slab held still, so by the reduced mass the stretch of a bond to one of its atoms is too low, by up to about half where that atom is much the lighter. The layer is held still too, so the stretch of a heavy atom's bond to one of its light atoms can be several times too low. The layer's copies are spectators, and whatever the equation names is added to them. Every structure has that same count, which stay whole on the slab but are arranged anew, and its energy is taken against the layer alone, as its own search arranged it, which needn't be the lowest way. What is added can squeeze the spectators into the rest of a small cell, which can cost more than on a wide face at this coverage. Only a metal atom that is added, bare or in a complex, may bond to spectators, and not if one of its ligands is their like. Any other bond to one counts as another species, and so as another step. Whether such a layer would form, or last at a process's temperature, isn't tested here.", "the_layer_alone_in_rev-vdW-DF2": {"copies_by_their_bonds": {"F to 2 Al": 15, "F to 1 Al": 1}, "it_rebuilds_the_face": "It moves atoms of the slab by up to about 1.0 Å."}, "known_errors": ["Against 9 binding energies of H, O and small molecules on Ru, Rh and Ir, derived from measurements, the mean absolute error was 0.33 eV (29% of the mean size) in rev-vdW-DF2, 0.49 (43%) in r²SCAN+rVV10, 0.33 (29%) in optB88-vdW and 0.29 (25%) in RPBE. In rev-vdW-DF2, all of them were too strong. RPBE's error is mostly that of NH₃ and two alkanes, which it binds too weakly or not at all. In rev-vdW-DF2, 7 differences between them of over 0.2 eV (0.61 on average) were 25% off, and 100% had the right sign. So rev-vdW-DF2 missed our pass mark (0.2 eV and 25%, with differences under 50% off and 85% right in sign). Trends between faces are barely tested. No measured case had a halogen, a precursor or a large ligand, or was on Mo or a compound.", "That check is of clean faces. Among spectators only two values were checked, water's binding among O on Ru and CO's barrier to burning among O on Rh (with 0.44 of a layer, against the measured 0.5), and the mean absolute error was 0.18 eV (20% of the mean size) in rev-vdW-DF2, 0.33 (37%) in r²SCAN+rVV10, 0.18 (21%) in optB88-vdW and 0.27 (30%) in RPBE. These are too few for a pass.", "A lower arrangement may exist. A fragment that is no step's reactant has seldom had such a start.", "Of 161 random states and tops on covered faces, a search twice as long from another seed found one lower by over 0.1 eV for 29 (18%), by 1.12 eV at most, and only a higher one for 25. It found one for 1 of the 2 that had none.", "In 14 random cases with no spin in the narrower cells, VASP's r²SCAN+rVV10 gave the saddles' heights over their two ends within 0.008 eV of this program's on average (1.0% of their mean size), and 0.04 eV at worst."], "search": "The learned potential PET-MAD relaxed 56 starts, and then 32 changes to the lowest. The starts brought the free molecule down onto the layer or into a hole in it, or took its poses from the clean face, so a lower form may lie behind a barrier. Some were set aside, as it left the surface (2 starts). Another learned potential relaxed the lowest again. DFT relaxed 5 of the proposed structures.", "reaction": "H2(g) → H2*", "its_energy_eV": {"covered": {"rev-vdW-DF2": -0.06, "r²SCAN+rVV10": -0.06, "optB88-vdW": -0.08, "RPBE": 0.0, "range": "0.08 eV, of values near zero (0.02 eV without RPBE)", "signs": "too near zero to tell"}, "clean": {"rev-vdW-DF2": -0.05, "r²SCAN+rVV10": -0.04, "optB88-vdW": -0.06, "RPBE": 0.01}}, "rise_from_the_clean_face_eV": {"rev-vdW-DF2": -0.01, "r²SCAN+rVV10": -0.01, "optB88-vdW": -0.02, "RPBE": -0.01, "range": "0.01 eV, of values near zero (0.01 eV without RPBE)", "signs": "too near zero to tell"}, "in_rev-vdW-DF2": {"bonded": "it lies clear of the slab", "bonded_on_the_clean_face": "no bond to the slab", "bonds_to_the_slab_Å": "none, and the nearest contact is 3.36 Å", "own_bonds_Å": {"H1–H2": 0.75}, "bader_charge_e": 0.01, "bader_charges_e": {"H1": 0.01, "H2": 0.0}, "work_function_eV": {"the_layer_alone": 6.12, "with_it": 6.07}, "wavenumbers_cm-1": "33 90 114 168 297 4288", "to_the_nearest_spectators_Å": ["H1–F(l) 2.90", "H2–F(l) 2.91", "H1–F(l) 3.23"], "structure_Å": "H1 0.00 0.00 3.35; H2 -0.02 -0.75 3.36; F(l) 0.54 1.20 0.77; F(l) -0.90 -1.84 0.82; F(l) -1.79 0.53 0.72"}, "notes_on_the_results": {"doubts": ["H2*, with the layer, moves an atom of the slab by about 0.98 Å, so it doesn't simply lie on the face as that was cut."]}, "run_times": ["a search for a fragment's layers with the learned potential PET-MAD (109 atoms): 2,915 s on 16 vCPUs (AMD EPYC).", "anneals by molecular dynamics, and relaxations with a learned potential, and not DFT (100 atoms): 97 s on one shared H100.", "relaxations with a learned potential, and not DFT, 2 runs (100 to 102 atoms): 1 to 2 s each on one shared H100.", "rev-vdW-DF2 relaxation of a slab in our DFT code, 10 runs (100 to 102 atoms): 40 to 705 s each on 16 vCPUs (AMD EPYC, Intel Xeon).", "rev-vdW-DF2 single point on a slab in our DFT code, with a search for lower electronic states, 4 runs (100 to 102 atoms): 54 to 851 s each on 16 vCPUs (AMD EPYC, Intel Xeon).", "a search for a fragment's poses with the learned potential PET-MAD (86 atoms): 145 s on 16 vCPUs (AMD EPYC).", "a search for a fragment's poses among spectators with the learned potential PET-MAD (102 atoms): 321 s on 16 vCPUs (Intel Xeon).", "r²SCAN+rVV10 single point on a slab in our DFT code, with a search for lower electronic states, 2 runs (100 to 102 atoms): 138 to 218 s each on 16 vCPUs (AMD EPYC, Intel Xeon).", "optB88-vdW single point on a slab in our DFT code, with a search for lower electronic states, 2 runs (100 to 102 atoms): 62 to 65 s each on 16 vCPUs (Intel Xeon).", "RPBE single point on a slab in our DFT code, with a search for lower electronic states, 2 runs (100 to 102 atoms): 72 to 104 s each on 16 vCPUs (Intel Xeon).", "rev-vdW-DF2 force constants of an adsorbate by finite differences in our DFT code (102 atoms): 311 s on 16 vCPUs (AMD EPYC)."]}